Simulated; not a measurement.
{"formula": "MnScInBr6", "space_group": "P312", "property": "effective masses", "method": {"name": "r²SCAN+U+rVV10 without spin–orbit coupling or phonons, as the bare bands' conductivity masses, averaged over each edge's carriers at 300 K", "program": "The DFT code and BoltzTraP2 26.3.1"}, "notes": ["A carrier's mass is the harmonic mean over directions.", "The distance to the next band is the least at one k-point, among the states within 0.1 eV of the edge.", "Spin–orbit coupling on its heavy atoms can change the masses markedly.", "The moments are held in their order, which a real crystal may have lost at 300 K. Another order, even of nearly the same energy, can halve or double a heavy mass.", "These masses can depend strongly on the U, and with the same U two codes differed by a quarter in one of our tests. Real carriers in such a crystal may hop as small polarons, which are left out.", "The remaining notes are on the crystal's structure and ground state.", "In our tests on five chlorides and bromides, the gap in r²SCAN with a U was up to 1.5 eV too narrow.", "r²SCAN+U+rVV10 can choose the wrong magnetic order, or give one to a crystal that really has none."], "caution": "Some of these results are doubtful; see the notes after them.", "structure": {"cell": {"a": 6.907, "c": 6.94}, "sites": [["Mn", "1a", 0, 0, 0], ["Sc", "1c", "1/3", "2/3", 0], ["In", "1f", "2/3", "1/3", 0.5], ["Br", "6l", 0.0411, 0.3371, 0.2225]], "relaxed_in": "r²SCAN+U+rVV10 (U = 1.7 eV on Mn)", "starting_structure": "a calculated one from the Alexandria database"}, "values": {"electron_mass_mₑ": 4.5, "electron_masses_by_direction_mₑ": {"in the ab plane": 5.0, "along c": 3.8}, "electron_density_of_states_mass_mₑ": 7.1, "effective_density_of_conduction_states_at_300_K_per_cm3": 4.7e+20, "distance_to_the_next_conduction_band_of_its_spin_eV": 0.0, "hole_mass_mₑ": 0.88, "hole_masses_by_direction_mₑ": {"in the ab plane": 1.2, "along c": 0.56}, "hole_density_of_states_mass_mₑ": 0.95, "effective_density_of_valence_states_at_300_K_per_cm3": 2.3e+19, "distance_to_the_next_valence_band_of_its_spin_eV": 0.54}, "ground_state": {"method": "r²SCAN+U+rVV10", "program": "dft", "energy_above_hull_meV_per_atom": 32, "magnetic_order": "antiferromagnetic"}, "notes_on_the_results": {"notes": ["The magnetic cell is twice as large as the crystal's primitive cell. That folds the bands, so the next band can be the same one, brought from another wavevector."], "on_the_method": {"known_error": "We have no test on magnets or on bands as narrow as its electrons', whose masses depend strongly on the functional and the U, and whose real carriers often hop as small polarons."}}, "run_times": {"this_property": ["r²SCAN+U+rVV10 single point with band energies, 6 runs (18 atoms, 75 k-points, spin-polarised): from 11 s (bands at 17 k-points) to 2.4 min (bands at 157 k-points) on 16 vCPUs, summing to 6.9 min.", "BoltzTraP2, band interpolation and Boltzmann transport (18 atoms, 16 bands, 283 irreducible k-points): 12 s on 4 vCPUs (Intel Xeon).", "Together these used 1.9 vCPU-hours."]}}